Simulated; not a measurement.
{"step": "CNH2* → CNH* + H*", "face": "Mo₃Si(110)", "about": "Part of a network of reactions for the thermal atomic layer deposition of Mo3Si on itself. The slab was cut from the crystal at rev-vdW-DF2's lattice (a = 4.891 Å), and is 6.7 Å thick, with its lowest 44% of atoms held and Si outermost. In rev-vdW-DF2 it had the lowest surface energy of 15 endings of 5 low-index faces that aren't polar, each in its smallest cell, at chemical potentials midway between those of the film's equilibria with its two neighbouring solids. In rev-vdW-DF2's tests of this slab with Cl, CO and an adatom, a finer k-mesh than the energies' moved an energy of adsorption by up to 0.008 eV (0.5%), a wider cell (where the site was the same) by 0.005 eV (0.3%), and more held layers by 0.05 eV (3.1%), where the percentages are of those energies' mean size.", "method": "Plane-wave PAW DFT in our DFT code. rev-vdW-DF2 made the structures and vibrations, from starts that learned potentials proposed, and r²SCAN+rVV10, optB88-vdW and RPBE are single points on those structures. optB88-vdW is close kin to rev-vdW-DF2, so their agreement shows little, and RPBE has no dispersion, so it binds large fragments too weakly. A star marks what is adsorbed. Each fragment is alone in its cell on a clean face, where a film that grows is crowded and rough. Energies are electronic, with no zero-point energy unless they say so. The slab is Mo48Si24, with its lowest 32 atoms held, in a cell of 1.35 nm² by 22.5 Å, with a dipole correction. Its k-mesh is 2×2 shifted for structures and 3×3 shifted for energies, which are extrapolated from a Gaussian smearing of 0.2 eV. Each energy had a search for lower electronic states. rev-vdW-DF2's also tested for a magnet, and the other methods have spin only where it found one. Wavenumbers are with the slab held still, so by the reduced mass the stretch of a bond to one of its atoms is too low, by up to about half where that atom is much the lighter. Reactants and products are each at their lowest found, and apart, from runs that aren't among those timed here. Atoms count as bonded within 1.22 times the sum of their covalent radii plus 0.1 Å, and hollows of different stacking aren't told apart.", "search": "The learned potential PET-MAD began 18 scans and 40 guesses with the bonds half made, and refined the lowest, which it also tried at 24 other places. Another learned potential climbed from 32 copies of the lowest tops. DFT tried 4 of the lowest paths, and a lower one may exist. Moves between sites and conformers are taken to be faster than the step. One calculator jumped between all these structures, which is the likely cause of any warning on its trajectory's energy.", "known_errors": ["Against 15 barriers of small molecules on Ru, Rh, Ir and NiAl, derived from measurements (three are those of functionals that match molecular beams, one of them RPBE), the mean absolute error was 0.41 eV (46% of the mean size) in rev-vdW-DF2, 0.50 (55%) in r²SCAN+rVV10, 0.35 (39%) in optB88-vdW and 0.16 (18%) in RPBE. On average rev-vdW-DF2 put the 7 from the gas 0.56 eV (77%) too low, the 5 splittings on the surface 0.29 eV (31%) too low and the 3 recombinations 0.28 eV (22%) too high. In rev-vdW-DF2, 29 differences between them of over 0.2 eV (0.87 on average) were 58% off, and 86% had the right sign. So rev-vdW-DF2 missed our pass mark (0.2 eV and 25%, with differences under 50% off and 85% right in sign). RPBE met it. Trends between faces are barely tested. No measured case had a halogen, a precursor or a large ligand, or was on Mo or a silicide.", "A random 162 steps were searched again on PET-MAD alone, about three times as hard and from another seed. In rev-vdW-DF2 its top was over 0.1 eV lower (about 14% of a typical barrier) in 24, and that much higher in 11. Only 10 of the lower ones were converged saddles that lead to the products, and those were at most 0.5 eV lower.", "As a test of the program alone, VASP made r²SCAN+rVV10 single points on the same structures for 1099 steps of smaller fragments without spin. Its barriers differed from our DFT code's by a mean 0.004 eV (0.6% of their mean size), and by at most 0.03."], "outcome": "The top is a saddle that was converged on DFT's forces, with a negative curvature along its mode. DFT relaxations from its two sides gave the structures before and after it. Those could stop at 0.05 eV/Å, so either may be a shelf and no true minimum.", "top_above_the_reactants_eV": {"rev-vdW-DF2": 1.12, "r²SCAN+rVV10": 1.19, "optB88-vdW": 1.14, "RPBE": 1.13, "range": "0.07 eV, 6% of their mean size (0.07 eV without RPBE)"}, "reaction_energy_eV": {"rev-vdW-DF2": 0.5, "r²SCAN+rVV10": 0.53, "optB88-vdW": 0.47, "RPBE": 0.34, "range": "0.19 eV, 41% of their mean size (0.06 eV without RPBE)", "signs": "agree"}, "rates": {"about": "By transition-state theory, at kT/h over the highest in free energy of the top and the two sides, with no tunnelling, diffusion or count of equivalent paths. Where two fragments meet, a constant is per site, and is to be multiplied by both coverages. The adsorbate's atoms vibrate harmonically on a rigid slab, with imaginary modes and those under 50 cm⁻¹ raised to that, which understates the entropy of what is loosely bound.", "°C": [200, 300, 400], "forward": {"rev-vdW-DF2_zero_point_change_to_the_top_eV": -0.23, "rev-vdW-DF2_prefactor_over_the_top_at_300_°C_per_s": "1.2e+13", "log10_rate_constant_per_s": {"rev-vdW-DF2": [3.6, 5.3, 6.5], "r²SCAN+rVV10": [2.8, 4.7, 6.0], "optB88-vdW": [3.4, 5.2, 6.4], "RPBE": [3.4, 5.2, 6.4], "range": [0.8, 0.6, 0.5], "range_without_RPBE": [0.8, 0.6, 0.5]}}, "backward": {"rev-vdW-DF2_zero_point_change_to_the_top_eV": -0.02, "rev-vdW-DF2_prefactor_over_the_top_at_300_°C_per_s": "2.7e+11", "log10_rate_constant_per_s": {"rev-vdW-DF2": [5.2, 6.2, 7.0], "r²SCAN+rVV10": [4.7, 5.9, 6.7], "optB88-vdW": [4.7, 5.8, 6.6], "RPBE": [3.3, 4.7, 5.7], "range": [1.9, 1.5, 1.3], "range_without_RPBE": [0.5, 0.4, 0.4]}}}, "in_rev-vdW-DF2": {"apart": {"CNH2*": "C to 2 Mo and 1 Si; N to 1 Mo", "CNH*": "C to 1 Mo", "H*": "H to 3 Mo"}, "along_the_path": {"before": {"eV_against_the_top_on_the_structures_mesh": -1.04, "parting_N2–H3_Å": 1.03, "bonded": "C to 2 Mo and 1 Si; N to 1 Mo"}, "top": {"eV_against_the_top_on_the_structures_mesh": 0.0, "parting_N2–H3_Å": 1.49, "bonded": "C to 2 Mo and 1 Si; N to 1 Mo; H to 1 Si"}, "after": {"eV_against_the_top_on_the_structures_mesh": -0.65, "parting_N2–H3_Å": 2.68, "bonded": "C to 2 Mo and 1 Si; N to 1 Mo; H to 1 Si"}}, "at_the_top": {"bonds_to_the_slab_Å": {"C1–Si(s)": [1.94], "C1–Mo(s)": [2.03, 2.36], "N2–Mo(s)": [2.27], "H3–Si(s)": [1.69]}, "own_bonds_Å": {"C1–N2": 1.34, "N2–H4": 1.03}, "bader_charge_e": -1.35, "bader_charges_e": {"C1": -0.53, "N2": -1.11, "H3": -0.1, "H4": 0.39}, "work_function_eV": {"clean": 4.7, "with_it": 4.52}, "d_band_centre_of_the_bonded_atoms_when_clean_eV": -0.28, "largest_move_of_a_slab_atom_Å": 0.21, "wavenumbers_cm-1": "1294i 247 263 370 441 472 619 743 1028 1231 1285 3337", "structure_Å": "C1 0.00 0.00 0.97; N2 0.23 1.14 1.64; H3 1.69 1.35 1.46; H4 -0.43 1.46 2.36; Mo(s) 0.83 -1.12 -0.51; Mo(s) 0.05 1.85 -0.51; Si(s) -1.66 -0.35 0.03; Si(s) 2.60 1.06 0.06"}}, "run_times": ["a search for a fragment's poses with the learned potential PET-MAD (76 atoms): 116 s on 16 vCPUs (Intel Xeon).", "a search for a step's saddles with the learned potential PET-MAD (76 atoms): 416 s on 16 vCPUs (AMD EPYC).", "rev-vdW-DF2 search for a saddle and its ends in our DFT code, with the learned potential PET-MAD choosing the steps, 2 runs (76 atoms): 276 to 576 s each on 16 vCPUs (AMD EPYC).", "rev-vdW-DF2 relaxation of a slab in our DFT code (72 atoms): 31 s on 16 vCPUs (AMD EPYC).", "rev-vdW-DF2 single point on a slab in our DFT code, with a search for lower electronic states, 3 runs (72 to 76 atoms): 19 to 259 s each on 16 vCPUs (AMD EPYC).", "r²SCAN+rVV10 single point on a slab in our DFT code, with a search for lower electronic states, 2 runs (72 to 76 atoms): 95 to 395 s each on 16 vCPUs (AMD EPYC, Intel Xeon).", "optB88-vdW single point on a slab in our DFT code, with a search for lower electronic states, 2 runs (72 to 76 atoms): 30 to 48 s each on 16 vCPUs (AMD EPYC).", "RPBE single point on a slab in our DFT code, with a search for lower electronic states, 2 runs (72 to 76 atoms): 34 to 39 s each on 16 vCPUs (AMD EPYC).", "searches for saddles and their ends with a learned potential, and not DFT (76 atoms): 12 s on one shared H100.", "rev-vdW-DF2 force constants of an adsorbate by finite differences in our DFT code (76 atoms): 474 s on 16 vCPUs (AMD EPYC)."]}